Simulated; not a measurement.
{"formula": "BiB2O4F", "space_group": "P3_2", "property": "point defect", "of": {"defect": "interstitial H"}, "method": {"name": "HSE06 supercell at one k-point, with the atoms held where r²SCAN left them after a search in PBEsol, and corrected for its size", "program": "VASP 6.6.1, with our DFT code for the band gap and the permittivities, and pydefect 0.10.1 for the correction", "known_error": "Hydrogen's levels were 0.09 eV from measured ones on average in eight semiconductors, though in wide gaps it came out deep where a shallow state is also seen."}, "notes": ["Charges from +1 to −3 were calculated, in a supercell of 72 atoms whose images lie 9.3 Å apart. There, at one mean-value k-point, away from Γ, VASP relaxed 17 defect structures with PBEsol, and then, with r²SCAN, the best at each charge that the defect held. A relaxation stops, often at its first step in the second functional, once it is predicted to gain under 4 meV more in the first or 8 meV in the second, and that gain is counted. One that runs out of steps may have up to 50 meV left. The size correction (after Kumagai and Oba) uses a static permittivity of 12.3 to 14.9 by axis.", "The study in r²SCAN has these doubts. A charge more negative than −1 would be unusual for this defect, and isn't counted. Its last electrons may be trapped on the host's atoms beside it. Whether a charge more negative than −1 is stable isn't known, since that turns on an energy that this method can't give. The hybrid ran only on its structures, so a level beside a charge of −3 isn't settled here either.", "Only its likeliest places were calculated, so a lower one may have been missed. Only the nearest neighbours are listed, so longer bonds may be left out.", "In such a compound of Bi, HSE06's gap may be too wide as well as too narrow, and the levels' depths err with it.", "The remaining notes are on the crystal's structure and ground state.", "With spin–orbit coupling a gap in r²SCAN is usually too narrow, so it needn't be nearer the real one than the gap without."], "caution": "Some of these results are doubtful; see the notes after them.", "values": {"host_band_gap_eV": 5.95, "stable_charges": [1, -1], "further_charges_may_be_stable": true, "transition_levels": [{"charges": "+1/-1", "above_valence_band_eV": 4.1, "below_conduction_band_eV": 1.85}]}, "structure": {"cell": {"a": 6.722, "c": 6.47}, "sites": [["Bi", "3a", 0.0393, 0.4331, 0], ["B", "3a", 0.017, 0.3965, 0.4506], ["B", "3a", 0.0237, 0.9035, 0.0018], ["O", "3a", 0.0375, 0.0946, 0.886], ["O", "3a", 0.149, 0.5914, 0.3149], ["O", "3a", 0.1529, 0.3528, 0.6007], ["O", "3a", 0.3108, 0.1089, 0.6404], ["F", "3a", 0.5763, 0.1445, 0.9025]], "relaxed_in": "r²SCAN", "starting_structure": "a measured one from the Crystallography Open Database"}, "ground_state": {"method": "r²SCAN", "program": "our DFT code", "energy_above_hull_meV_per_atom": 0, "magnetic_order": "none"}, "notes_on_the_results": {"notes": ["VASP then ran HSE06 on five of the defect's structures and on the perfect cell, with the atoms held. Those are the states that were stable in r²SCAN or might become so, and the hybrid hasn't tested any other charge. The valence-band top is the perfect cell's highest level, moved by r²SCAN's step from its k-point to the true top, and the gap of 6.0 eV is HSE06's by our DFT code. These values leave out spin–orbit coupling, which narrows the ground state's gap by 0.91 eV.", "As the Fermi level rises through the gap, the defect's charge seems to go from +1 to −1, then −3. (+1/−1) lies 4.10 eV above the valence-band top and 1.85 eV below the conduction-band bottom. It takes more than one electron at once (negative U), and there the charge 0 lies 0.90 eV higher. (−1/−3) isn't settled, and came out 5.34 eV above the valence-band top and 0.61 eV below the conduction-band bottom. It takes more than one electron at once (negative U), and there the charge −2 lies 0.13 eV higher.", "Counting from the valence-band top, the study from r²SCAN's energies, in the same gap, has (+1/−1) at 4.09 eV; (−1/−3) at 5.36 eV. Not all of that study's levels are settled.", "At a charge of +1, it has 1 O at 0.99 Å. At a charge of −1, it has 1 Bi at 1.79 Å. At a charge of −3, it has 1 Bi at 1.82 Å, and one O atom has moved 1.1 Å away from it.", "The remaining notes are on the crystal's structure and ground state.", "Without spin–orbit coupling, a wide gap in r²SCAN of an oxide of Bi is typically within about 10% of the measured edge of absorption."]}, "run_times": {"this_property": ["Our DFT code, r²SCAN single point (24 atoms, 4×4×4 k-mesh): 18 s on 4 vCPUs (AMD EPYC).", "Our DFT code, HSE06 single point with band energies (24 atoms, 3×3×3 k-mesh, bands at 4 k-points): 93 s on 16 vCPUs (AMD EPYC).", "Our DFT code, r²SCAN single point with band energies (24 atoms, 96 k-points, bands at 4 k-points): 23 s on 4 vCPUs (AMD EPYC).", "Our DFT code, r²SCAN DFPT Γ-point phonons, permittivity and Born charges with their ground state (24 atoms, 4×4×4 k-mesh, further k-points of its own for the field's response): 48 s on 16 vCPUs (AMD EPYC).", "pydefect, finite-size charge corrections, 23 runs: 2 to 3 s each on 4 vCPUs, summing to 60 s.", "Its runs, timed or not, include those on the perfect crystal, and the semilocal search for the defect's structures."]}}